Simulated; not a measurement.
{"formula": "Bi2MgMnO6", "space_group": "P2_1/c", "property": "Bader charges", "method": {"name": "r²SCAN+U (U = 1.7 eV on Mn), with Bader's analysis of the density", "program": "our DFT code", "known_error": "In our tests on over 100 crystals, our DFT code's and VASP's mean charges of an element differed by 0.01 e in the median, and by about 0.3 e at most, in perchlorates, where our DFT code's match a calculation with all the electrons."}, "notes": ["A Bader charge is not an oxidation state: in a salt it's usually smaller, and in an alloy it also counts how the atoms share the space.", "Our own script averages the atoms' charges, and gives any maximum of the density on a bond between two like atoms of a non-metal or metalloid to those atoms.", "The values leave out spin–orbit coupling.", "The remaining notes are on the crystal's structure and ground state.", "In our tests on oxides, the gap in r²SCAN with a U missed measured ones by 0.5 eV on average, and was about as often too wide as too narrow.", "r²SCAN+U can choose the wrong magnetic order, or give one to a crystal that really has none."], "values": {"mean_charges_e": {"Bi": 1.97, "Mg": 1.76, "Mn": 2.0, "O": -1.28}, "mean_basin_volumes_Å3": {"Bi": 16.4, "Mg": 4.5, "Mn": 6.6, "O": 12.1}}, "structure": {"cell": {"a": 5.365, "b": 5.633, "c": 9.407, "beta": 124.82}, "sites": [["Bi", "4e", 0.2332, 0.0549, 0.7406], ["Mg", "2a", 0, 0, 0], ["Mn", "2d", 0.5, 0, 0.5], ["O", "4e", 0.1726, 0.1884, 0.4667], ["O", "4e", 0.2567, 0.7225, 0.4515], ["O", "4e", 0.3444, 0.0298, 0.2605]], "relaxed_in": "r²SCAN+U (U = 1.7 eV on Mn)", "starting_structure": "a calculated one from the Alexandria database"}, "ground_state": {"method": "r²SCAN+U", "program": "our DFT code", "energy_above_hull_meV_per_atom": 18, "magnetic_order": "antiferromagnetic"}, "run_times": {"this_property": ["Our DFT code, r²SCAN+U single point with Bader charges (20 atoms, 168 k-points, spin-polarised): 45 s on 16 vCPUs (AMD EPYC)."]}}